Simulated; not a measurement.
{"formula": "AgZn5", "space_group": "Amm2", "property": "optical response and colour of a metal", "method": {"name": "r²SCAN", "program": "dft", "known_error": "In our tests on 21 metals, its reflectance near 633 nm missed the measured one by 4 percentage points in the median, but by 19 to 28 in copper, TiN and AuAl₂, and in an earlier test by 38 in VN."}, "notes": ["The spectrum is that of independent particles, without local fields or spin–orbit coupling. The free electrons' damping isn't calculated, but taken as 0.1 eV. The transitions between bands are smeared by 0.1 eV, and their lifetimes, which would smooth peaks and dips, are left out.", "A reflectance is a flat surface's at normal incidence, and the colour is that of its mirror reflection in daylight. They and ε are means over polarisations. The film is free-standing and has that mean ε, and the sunlight is AM1.5G. The sphere is far smaller than the wavelength, and a value for a range is a mean over photon energy.", "The lowest plasmon is taken as the first energy at which ε₁ rises through zero with an ε₂ under 2, or under 5 if that zero is sharp. The strongest peak of energy loss can lie far higher. Over 8 eV ε₁ often grazes zero, so the plasmon can be many eV wide, and another zero could have counted. Its energy hasn't been tested against measurement."], "structure": {"cell": {"a": 4.332, "b": 2.82, "c": 14.336}, "sites": [["Ag", "2a", 0, 0, 0], ["Zn", "2a", 0, 0, 0.3303], ["Zn", "2a", 0, 0, 0.6675], ["Zn", "2b", 0.5, 0, 0.113], ["Zn", "2b", 0.5, 0, 0.44], ["Zn", "2b", 0.5, 0, 0.7771]], "relaxed_in": "r²SCAN", "starting_structure": "a calculated one from the Alexandria database"}, "values": {"unscreened_plasma_energy_of_free_electrons_eV": 7.93, "least_unscreened_plasma_energy_over_polarisations_eV": 7.77, "polarisation_of_plasmon_and_onset": "none, as they are those of the mean ε", "lowest_plasmon_eV": 11.9, "interband_onset_eV": null, "reflectance_percent": {"450 nm": 78, "550 nm": 73, "633 nm": 70, "650 nm": 70}, "permittivity_at_633_nm": {"ε1": -14, "ε2": 39}, "interband_ε2": {"0.5 eV": 79, "0.75 eV": 38, "1 eV": 18, "1.25 eV": 22, "1.5 eV": 36, "2 eV": 38, "3 eV": 14, "5 eV": 2.0}, "plasmonic_quality_−ε1/ε2_at_633_nm": 0.35, "colour_CIELAB": {"L*": 88, "a*": 0, "b*": -4, "C*": 4}, "sunlight_absorbed_by_an_opaque_piece_percent": 24, "daylight_through_a_10_nm_film_percent": 9, "width_of_hyperbolic_range_eV": 0.0, "absorption_of_a_small_sphere_in_water_um2_per_um3": {"400 to 700 nm": 6.6, "700 to 1350 nm": 3.5}, "mean_interband_ε2_from_800_to_2500_nm": 34}, "ground_state": {"method": "r²SCAN", "program": "dft", "energy_above_hull_meV_per_atom": 8, "magnetic_order": "none"}, "notes_on_the_results": {"notes": ["The free electrons' plasma energy is 7.93 eV (8.2 along a, 7.9 along b and 7.8 along c). With the transitions between bands, the lowest plasmon lies at 11.90 eV, where the mean ε₁ rises through zero and ε₂, with the free electrons' part, is 1.1.", "Up to 8 eV, the mean ε₂ of the transitions between bands has a local peak of 39 at 1.8 eV. It is already over 1 at 0.3 eV, the lowest energy that is looked at, so no onset is given. A clear window, in which it stays under 1 just above the plasmon, is looked for only where the plasmon lies under 5 eV.", "At 633 nm, depending on the polarisation, it reflects 70% along a, 72% along b and 68% along c, a contrast of 4 points.", "The absorption of a small sphere of it in water has no strong, clear peak between 0.5 and 5 eV, but rises to 109 μm² per μm³ by 5 eV. The sphere's plasmon needs ε₁ near −3.5 and a small ε₂.", "From 1.37 eV to 1.45 eV, ε₁ is negative for one polarisation and positive for another. But to count as hyperbolic it has to be larger in size than ε₂ in both, and no such range is 0.05 eV wide. Within that stretch it comes nearest at 1.40 eV, where ε is −9.9 + 39i along a, 0.74 + 37i along b and −12 + 25i along c.", "The remaining notes are on the crystal's structure and ground state.", "The crystal lies 8 meV per atom above another structure of this formula, one from OQMD in space group P-62m."]}, "run_times": {"this_property": ["r²SCAN single point with independent-particle optics (6 atoms, 630 k-points, 315-point k-mesh for the optics, 69 bands, k·p interpolation between the k-points): 56 s on 4 vCPUs (AMD EPYC)."]}}